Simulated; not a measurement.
{"formula": "Ti2NiOsSb2", "space_group": "I-42d", "property": "Bader charges", "method": {"name": "r²SCAN, with Bader's analysis of the density", "program": "our DFT code", "known_error": "In our tests on over 100 crystals, our DFT code's and VASP's mean charges of an element differed by 0.01 e in the median, and by about 0.3 e at most, in perchlorates, where our DFT code's match a calculation with all the electrons."}, "notes": ["A Bader charge is not an oxidation state: in a salt it's usually smaller, and in an alloy it also counts how the atoms share the space.", "Our own script averages the atoms' charges, and gives any maximum of the density on a bond between two like atoms of a non-metal or metalloid to those atoms.", "The values leave out spin–orbit coupling."], "caution": "The crystal's structure or ground state is in some doubt; see the notes after the results.", "values": {"mean_charges_e": {"Ti": 1.42, "Ni": -0.89, "Os": -1.53, "Sb": -0.21}, "mean_basin_volumes_Å3": {"Ti": 11.0, "Ni": 16.2, "Os": 23.9, "Sb": 24.0}}, "structure": {"cell": {"a": 6.041, "c": 12.05}, "sites": [["Ti", "8d", 0.2536, 0.25, 0.125], ["Ni", "4a", 0, 0, 0], ["Os", "4b", 0, 0, 0.5], ["Sb", "8d", 0.7634, 0.25, 0.125]], "relaxed_in": "r²SCAN", "starting_structure": "a calculated one from the Open Quantum Materials Database"}, "ground_state": {"method": "r²SCAN", "program": "our DFT code", "energy_above_hull_meV_per_atom": 0, "magnetic_order": "none"}, "notes_on_the_results": {"notes": ["The remaining notes are on the crystal's structure and ground state.", "Without spin–orbit coupling, a narrow gap in r²SCAN of a compound of Sb, Te, Hg or Tl can be too wide as well as too narrow."]}, "run_times": {"this_property": ["Our DFT code, r²SCAN single point with Bader charges (12 atoms, 200 k-points): 62 s on 4 vCPUs (Intel Xeon)."]}}